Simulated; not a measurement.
{"subject": "Segregation of Ni to the coincidence interface of Mo(110) with Si-terminated 3C-SiC(111)", "series": ["Guests at the coincidence interface of Mo(110) with Si-terminated 3C-SiC(111), in which the guest changes", "Ni at the interfaces of Mo (bcc), in which the other material or the faces that meet changes"], "method": "Plane-wave PAW r²SCAN, at a cutoff of 480 eV, with no spin–orbit coupling, zero-point energy or entropy. The periodic cell has 150 sites and one guest for every 0.84 nm² of the interface, 8.2 Å from its images. Its size is fixed, and its second interface, whose atoms are held, is 13.0 Å away across the Mo. The learned potential PET-MAD proposed forms at the interface from 26 starts. r²SCAN relaxed 9 of those forms, mostly the likeliest to be lowest. The perfect crystal, in a cell of 128 sites, was searched likewise. The starts had the guest both on sites and in holes, and an atom that it replaces goes to the perfect crystal. A guest beside a vacancy wasn't tried, and a large one may lie lower there. Nor was it tried on the sites of the SiC or inside that, where it may lie lower. Relaxations ran to 0.015 eV/Å, looser than the program's default, on 5 k-points with a Gaussian smearing of 0.25 eV. Each energy is a single point on 30 k-points, at a smearing of 0.15 eV, with a search for lower electronic states, extrapolated to no smearing. In those the program solves a few k-points and interpolates to the rest, which isn't its default, and the search's trials take a coarser mesh. The other cells' meshes are about as dense. The other methods are such single points on r²SCAN's lowest structures, scaled to their own volume of Mo: PBEsol (390 eV, lengths × 0.9932) and RPBE (390 eV, lengths × 1.008). Neighbours are an element's atoms up to 1.25 times as far as its nearest. A segregation energy is a form's energy less that of the guest's lowest form in the perfect crystal, so a negative one means that the interface binds it. Whether the guest would dissolve or precipitate isn't tested.", "known_errors": "In our tests on 6 cases at interfaces, twice the area moved the lowest segregation energy by 0.04 eV on average (8% of the mean size, and at most 0.11 eV), and the change in the work of separation by 0.07 eV on average (8% of the mean size, and at most 0.18 eV). Harder searches on other potentials found a form over 0.05 eV lower, in the bulk or at the interface, in none of 20 random cases, and on the faces in 4 of 20. None of those tests had a compound wire or SiO2. ", "lab_check": "Too few measurements could be compared to pass or fail our segregation energies at interfaces. Against the only one, a loosely measured enthalpy at Al's interface with Al₂O₃, r²SCAN bound the guest too weakly, by 57% of the measured size.", "clean_interface": {"method": "r²SCAN", "surface_cells_of_wire_and_partner": [6, 5], "angle_between_their_shortest_lattice_vectors_deg": 19.5, "wire_strain_percent": 0, "partner_principal_strains_percent": [2.3, 0.2], "wire_thickness_A": 13.0, "partner_thickness_A": 10.2, "wire_atoms_in_a_full_layer": 12, "wire_atoms_added_at_the_interface": -2, "wires_outer_layers": [{"atoms": 10, "spacing_from_the_partners_first_layer_A": 1.9}], "pairs_across_the_interface": {"Mo-C": {"shortest_A": 2.52, "within_2.76_A": {"pairs_per_nm2": 11.9, "mean_A": 2.53}}, "Mo-Si": {"shortest_A": 2.52, "within_3.18_A": {"pairs_per_nm2": 35.6, "mean_A": 2.62}}}, "work_of_separation_J_m2": 4.15, "parted_face": "The faces keep the interface's own arrangement or number of atoms, so they aren't both perfect.", "work_of_adhesion_against_a_perfect_face_J_m2": 3.71, "work_of_parting_one_layer_within_the_wire_J_m2": 5.89, "found_by": "learned potentials' searches over translations and the number of the wire's atoms, with the lowest forms relaxed in r²SCAN. The orientation and termination were chosen, and the interface was kept sharp."}, "in_the_perfect_crystal": [{"form": "in place of Mo", "r²SCAN": {"site_without_the_guest": {"neighbours": "14 Mo at a mean 2.91 Å", "Voronoi_volume_A3": 15.6}, "guest_to_neighbours_A": {"Mo": [2.73, 2.73, 2.73, 2.73, 2.73, 2.74, 2.74, 2.74, 3.09, 3.09, 3.1, 3.1, 3.1, 3.1]}, "guest_Voronoi_volume_A3": 15.5, "largest_move_of_the_host_A": 0.06, "guest_Bader_charge_e": -0.45, "guest_Hirshfeld_moment_muB": 0.0}, "PBEsol": {"guest_Hirshfeld_moment_muB": 0.0}, "RPBE": {"guest_Hirshfeld_moment_muB": 0.0}}], "at_the_interface": [{"form": "in place of Mo, 0.9 Å from the plane", "such_places_per_nm2": 2.37, "r²SCAN": {"site_without_the_guest": {"neighbours": "5 Mo at a mean 2.85 Å, 3 Si at a mean 2.63 Å and 1 C at a mean 2.53 Å", "Voronoi_volume_A3": 16.7}, "guest_off_that_site_A": 0.35, "guest_to_neighbours_A": {"C": [2.33], "Si": [2.4, 2.44, 2.44], "Mo": [2.44, 2.87, 3.04]}, "guest_Voronoi_volume_A3": 15.7, "largest_move_of_the_host_A": 0.17, "guest_Bader_charge_e": -0.28, "guest_Hirshfeld_moment_muB": 0.0, "segregation_energy_eV": -0.79}, "PBEsol": {"guest_Hirshfeld_moment_muB": 0.0}, "RPBE": {"guest_Hirshfeld_moment_muB": 0.0}}, {"form": "in place of Mo, 3.2 Å from the plane", "such_places_per_nm2": 2.37, "r²SCAN": {"site_without_the_guest": {"neighbours": "7 Mo at a mean 2.69 Å", "Voronoi_volume_A3": 16.3}, "guest_off_that_site_A": 0.37, "guest_to_neighbours_A": {"Mo": [2.4, 2.49, 2.53, 2.68, 2.7, 2.71, 2.76, 2.89, 2.9]}, "guest_Voronoi_volume_A3": 14.6, "largest_move_of_the_host_A": 0.31, "guest_Bader_charge_e": -0.66, "guest_Hirshfeld_moment_muB": 0.0, "segregation_energy_eV": -0.71}}, {"form": "in place of Mo, 0.9 Å from the plane", "such_places_per_nm2": 2.37, "r²SCAN": {"site_without_the_guest": {"neighbours": "3 Mo at a mean 2.71 Å, 1 C at a mean 2.53 Å and 3 Si at a mean 2.62 Å", "Voronoi_volume_A3": 16.5}, "guest_to_neighbours_A": {"C": [2.38], "Si": [2.42, 2.44, 2.48], "Mo": [2.47, 2.85, 2.98, 3.02]}, "guest_Voronoi_volume_A3": 15.8, "largest_move_of_the_host_A": 0.11, "guest_Bader_charge_e": -0.29, "guest_Hirshfeld_moment_muB": 0.0, "segregation_energy_eV": -0.69}}, {"form": "interstitial, 1.3 Å from the plane", "such_places_per_nm2": 2.37, "r²SCAN": {"nearest_site_of_the_clean_cell_A": 1.72, "guest_to_neighbours_A": {"Si": [2.31], "Mo": [2.34, 2.34, 2.52, 2.56, 2.67, 2.85, 2.87]}, "guest_Voronoi_volume_A3": 13.6, "largest_move_of_the_host_A": 0.72, "guest_Bader_charge_e": -0.76, "guest_Hirshfeld_moment_muB": 0.0, "segregation_energy_eV": -0.59}}, {"form": "in place of Mo, 0.9 Å from the plane (the roomiest site)", "such_places_per_nm2": 2.37, "r²SCAN": {"site_without_the_guest": {"neighbours": "1 C at a mean 2.52 Å, 3 Si at a mean 2.62 Å and 8 Mo at a mean 3.00 Å", "Voronoi_volume_A3": 16.7}, "guest_to_neighbours_A": {"C": [2.37], "Si": [2.44, 2.44, 2.47], "Mo": [2.7, 2.71, 2.94, 2.98, 3.08, 3.14, 3.18, 3.21]}, "guest_Voronoi_volume_A3": 15.8, "largest_move_of_the_host_A": 0.1, "guest_Bader_charge_e": -0.27, "guest_Hirshfeld_moment_muB": 0.0, "segregation_energy_eV": -0.54}}, {"form": "interstitial, 1.3 Å from the plane", "such_places_per_nm2": 2.37, "r²SCAN": {"nearest_site_of_the_clean_cell_A": 1.54, "guest_to_neighbours_A": {"Si": [2.22], "Mo": [2.39, 2.4, 2.46, 2.53, 2.57, 2.73]}, "guest_Voronoi_volume_A3": 13.8, "largest_move_of_the_host_A": 0.88, "guest_Bader_charge_e": -0.78, "guest_Hirshfeld_moment_muB": 0.0, "segregation_energy_eV": -0.51}}, {"form": "in place of Mo, 3.2 Å from the plane (the tightest site)", "such_places_per_nm2": 2.37, "r²SCAN": {"site_without_the_guest": {"neighbours": "13 Mo at a mean 2.90 Å", "Voronoi_volume_A3": 15.9}, "guest_to_neighbours_A": {"Mo": [2.57, 2.62, 2.64, 2.66, 2.67, 2.78, 2.79, 2.88, 2.99, 3.03, 3.03, 3.2]}, "guest_Voronoi_volume_A3": 15.3, "largest_move_of_the_host_A": 0.1, "guest_Bader_charge_e": -0.51, "guest_Hirshfeld_moment_muB": 0.0, "segregation_energy_eV": -0.33}}], "lowest_form": {"segregation_energy_eV": {"r²SCAN": -0.79, "PBEsol": -0.71, "RPBE": -0.68}, "agreement": "The methods agree on the sign. In r²SCAN, PBEsol and RPBE the interface binds the guest. They span 0.11 eV, or 14% of the largest."}, "cohesion": {"method": "The cell is parted between its two materials by 13 Å of vacuum, with a dipole correction, and relaxed. The change in the work of separation is the guest's energy on the faces less that in its lowest form at the interface (Rice and Wang's measure), so a positive one strengthens it and a negative one embrittles it. This is ideal brittle parting, with no plasticity, and it matters only as far as the guest gathers there. r²SCAN relaxed 8 of the potential's forms on the faces. Some places that would also draw an added Mo atom out of the perfect crystal aren't counted for an added guest. The two materials stay joined at the cell's second interface.", "lab_check": "This sort missed its lab check, of the sign of a guest's effect on adhesion. With the guest in the lowest form that counted on either face, r²SCAN (in some cases r²SCAN+rVV10) had the right sign in 12 of 13 cases where it lowers a measured adhesion, and in 6 of 11 where it raises one (3 of 11 before we found values on oxides' faces unsound, and stopped counting them). With the guest kept on the wire's face those were 9 of 13 and 9 of 11. Most of the measurements are loose, and a bare face can be far more reactive than a real one.", "doubts": ["Some of these results are doubtful; see the notes after them."], "with_the_guest_on_the_face_of_the_wire": {"form": "in place of Mo, 0.3 Å beneath the outermost plane of the face of Mo", "r²SCAN": {"site_without_the_guest": {"neighbours": "9 Mo at a mean 2.83 Å"}, "guest_to_neighbours_A": {"Mo": [2.46, 2.51, 2.73, 2.78, 2.78, 2.86, 2.86, 2.89, 2.98]}, "largest_move_of_the_host_A": 0.08, "guest_Bader_charge_e": -0.66, "guest_Hirshfeld_moment_muB": 0.0, "change_in_work_function_eV": -0.09, "segregation_energy_eV": -1.25}, "PBEsol": {"guest_Hirshfeld_moment_muB": 0.0}, "RPBE": {"guest_Hirshfeld_moment_muB": 0.0}, "change_in_work_of_separation_eV_per_guest": {"r²SCAN": -0.46, "PBEsol": -0.45, "RPBE": -0.5}, "at_this_coverage": {"r²SCAN": {"J_m2": -0.09, "percent_of_the_clean_work": -2.1}}, "agreement": "The methods agree on the sign. In r²SCAN, PBEsol and RPBE it lowers the work of separation of the interface. They span 0.05 eV, or 10% of the largest."}, "with_the_guest_on_the_face_of_the_other_material": {"form": "added, 1.4 Å beyond the outermost plane of the face of SiC", "r²SCAN": {"guest_to_neighbours_A": {"C": [2.1], "Si": [2.26, 2.26, 2.27]}, "largest_move_of_the_host_A": 0.11, "guest_Bader_charge_e": -0.16, "guest_Hirshfeld_moment_muB": 1.53, "change_in_work_function_eV": -0.16, "segregation_energy_eV": -0.68}, "PBEsol": {"guest_Hirshfeld_moment_muB": 1.44}, "RPBE": {"guest_Hirshfeld_moment_muB": 1.45}, "change_in_work_of_separation_eV_per_guest": {"r²SCAN": 0.11, "PBEsol": 0.07, "RPBE": -0.03}, "at_this_coverage": {"r²SCAN": {"J_m2": 0.02, "percent_of_the_clean_work": 0.5}}, "agreement": "In r²SCAN and PBEsol it raises the work of this parting, which isn't the easiest. In RPBE the value is within 0.05 eV of zero. They span 0.14 eV, or 127% of the largest."}, "notes_on_the_results": {"doubts": ["In r²SCAN, PBEsol and RPBE, on the faces, the cell without the guest is magnetic, and the guest can change its moments."]}}, "structure": {"about": "The lowest form at the interface, relaxed in r²SCAN, in Å, from the guest outwards. The interface is normal to z.", "cell": [[-2.729, 7.718, 0.0], [-10.914, 0.0, 0.0], [0.109, -0.55, 23.147]], "atoms": "Ni 0.00 0.00 0.00; C 0.01 0.05 2.33; Si -0.91 -1.47 1.67; Si 1.79 0.06 1.65; Mo -0.47 0.40 -2.36; Si -0.89 1.56 1.65; Mo 2.46 -1.44 -0.26; Mo -0.17 -3.03 -0.27; Mo -2.62 1.64 -0.24; Mo -2.76 -1.42 -0.24; Mo 0.00 3.17 -0.24; Mo 2.81 1.60 -0.25; Mo 0.56 -2.16 -2.49; Mo 2.27 0.35 -2.48; C -0.01 -3.04 2.28; C 2.72 -1.49 2.26; C -2.72 -1.49 2.30; C 0.00 3.13 2.26; C -2.71 1.60 2.27; C 2.73 1.59 2.26; Si 1.78 -3.04 1.64; Si 1.81 3.12 1.65; Si -3.62 0.06 1.69; Mo -2.19 -2.29 -2.47; Mo -3.18 0.37 -2.44; Mo -1.33 2.92 -2.43; Mo 1.45 2.95 -2.44; Si 0.03 0.04 4.20; Mo 3.30 -2.26 -2.46; Mo -1.33 -0.88 -4.68; Mo 1.41 -0.90 -4.70; Mo 0.47 1.67 -4.69; Si -3.66 -3.02 1.64; Si 4.51 -1.49 1.61; Si -3.65 3.14 1.66; Si 4.55 1.58 1.63; C -1.79 0.04 4.78; C 0.95 -1.51 4.78; C 0.94 1.59 4.78; Si 0.02 -3.05 4.17; Mo -5.18 -0.10 -0.26; Si -2.70 -1.51 4.18; Si 0.02 3.12 4.16; Si 2.75 -1.51 4.16; Si -2.70 1.59 4.17; Si 2.75 1.58 4.16; Mo -2.24 1.67 -4.69; Mo -4.02 2.93 -2.45; Mo 4.94 0.44 -2.51; Mo 4.12 2.97 -2.45; Mo -0.40 -3.48 -4.71; C -5.45 0.04 2.26; Mo 3.19 1.69 -4.71; C -1.79 -3.06 4.77; C -1.79 3.13 4.78; C 3.67 0.04 4.76; Mo 5.34 -3.10 -0.26; Mo -4.05 -0.90 -4.71; Mo 2.32 -3.48 -4.70; Mo -5.46 3.18 -0.25; Mo 4.12 -0.89 -4.73; C 5.45 -3.04 2.25; Mo -3.15 -3.48 -4.71; C -5.46 3.13 2.26; C -4.51 -1.51 4.77; C 3.67 -3.05 4.76; C -4.52 1.58 4.77; C 3.67 3.13 4.77; Mo 6.01 -2.12 -2.46; Si -5.43 0.04 4.16; Si -1.77 0.04 6.67; Si 0.96 -1.52 6.68; Mo -0.43 0.39 -6.90; Si 0.96 1.58 6.69; Mo -4.97 1.68 -4.72; Mo 0.48 -2.17 -6.91; Mo 2.29 0.40 -6.93; C -0.86 -1.52 7.25; C 1.89 0.04 7.27; Si 5.48 -3.05 4.15; Si -5.44 3.12 4.16; C -0.86 1.59 7.31; Si -1.77 -3.06 6.67; Si -1.77 3.12 6.69; Mo -2.24 -2.18 -6.93; Si 3.69 0.04 6.66; Mo -3.16 0.39 -6.93; Mo -1.33 2.96 -6.94; Mo 1.39 2.97 -6.93; Mo 5.05 -3.47 -4.72; Mo 3.21 -2.18 -6.93; C -3.57 0.04 7.27; C 1.89 -3.06 7.29; C 1.87 3.11 7.30; Si -4.50 -1.52 6.67; Si 3.69 -3.06 6.67; Si -4.51 1.58 6.68; Si 3.68 3.12 6.68; Mo 5.02 0.39 -6.91; Mo -4.06 2.96 -6.93; Mo 4.12 2.97 -6.94; C -3.57 -3.06 7.29; C -3.59 3.11 7.30; C 4.60 -1.51 7.24; C 4.59 1.59 7.30; Mo 1.40 -0.88 -9.14; Mo -1.36 -0.90 -9.14; Si -0.83 -1.51 9.15; Mo 0.49 1.70 -9.18; Si 1.87 0.02 9.17; Mo 5.94 -2.17 -6.92; Si -0.82 1.55 9.23; Mo -2.24 1.68 -9.14; C 0.08 0.00 9.68; Mo -0.45 -3.47 -9.19; Mo 3.22 1.68 -9.14; Si -3.59 0.02 9.17; Si 1.88 -3.04 9.22; Si 1.90 3.13 9.21; Mo -4.06 -0.88 -9.14; Mo 2.28 -3.45 -9.15; Mo 4.09 -0.90 -9.15; C 0.08 -3.04 9.71; C -2.63 -1.50 9.80; Mo -3.18 -3.45 -9.15; C 2.83 -1.50 9.80; Si -3.57 -3.04 9.22; Si -3.55 3.13 9.21; Si 4.63 -1.51 9.15; C 0.10 3.12 9.90; C -2.67 1.57 9.93; C 2.79 1.57 9.93; Si 4.63 1.55 9.23; Mo -4.96 1.70 -9.18; Mo 5.00 -3.47 -9.19; C -5.38 0.00 9.68; Mo -0.38 0.41 -11.33; Mo 0.39 -2.17 -11.32; C 5.54 -3.04 9.71; Mo 2.39 0.42 -11.39; C -5.36 3.12 9.90; Mo 1.36 2.97 -11.33; Mo -3.07 0.42 -11.39; Mo -1.33 2.98 -11.37; Mo -2.36 -2.16 -11.43; Mo 3.09 -2.16 -11.43; Mo -4.09 2.97 -11.33; Mo 5.08 0.41 -11.33; Mo 4.12 2.98 -11.37; Mo 5.85 -2.17 -11.32"}, "run_times": ["relaxations with the learned potential PET-MAD, which propose the guest's sites, 3 runs (128 to 150 atoms): 129 to 196 s each on 16 vCPUs (AMD EPYC).", "r²SCAN relaxation, 6 runs (128 to 150 atoms): 139 to 539 s each on 8 vCPUs (AMD EPYC, AMD EPYC 9755, Intel Xeon).", "r²SCAN relaxation, in which at least one calculation stopped for want of memory, 11 runs: 254 to 2,856 s each on 8 vCPUs (AMD EPYC, AMD EPYC 9755, Intel Xeon).", "r²SCAN relaxation (128 atoms): 18 s on one H200.", "r²SCAN relaxation, 11 runs (129 to 151 atoms): 16 to 43 s each on one H100.", "r²SCAN single point, with a search for lower electronic states, in the DFT code, 9 runs (128 to 151 atoms): 39 to 128 s each on one H100.", "r²SCAN single point, with a search for lower electronic states, in the DFT code (128 atoms): 38 s on one H200.", "PBEsol stresses of the perfect crystal, for its lattice, in the DFT code (1 atoms): 5 s on 16 vCPUs (AMD EPYC).", "PBEsol single point, with a search for lower electronic states, in the DFT code, 3 runs (128 to 150 atoms): 342 to 512 s each on 16 vCPUs (AMD EPYC, Intel Xeon, Intel Xeon 6975P-C).", "RPBE stresses of the perfect crystal, for its lattice, in the DFT code (1 atoms): 4 s on 16 vCPUs (AMD EPYC).", "RPBE single point, with a search for lower electronic states, in the DFT code, 3 runs (128 to 150 atoms): 150 to 292 s each on 16 vCPUs (AMD EPYC, Intel Xeon).", "r²SCAN relaxation, 13 runs (150 to 151 atoms): 356 to 1,577 s each on 16 vCPUs (AMD EPYC, AMD EPYC 9755, Intel Xeon).", "r²SCAN single point, with a search for lower electronic states, in the DFT code, 8 runs (150 to 151 atoms): 402 to 743 s each on 16 vCPUs (AMD EPYC, Intel Xeon).", "PBEsol single point, with a search for lower electronic states, in the DFT code, 5 runs (150 to 151 atoms): 27 to 62 s each on one H100.", "RPBE single point, with a search for lower electronic states, in the DFT code, 5 runs (150 to 151 atoms): 19 to 64 s each on one H100."]}